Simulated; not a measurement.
{"material": "CaNiGa2", "space_group": "Cmcm (63)", "method": "Plane-wave PAW DFT in our DFT code, on a perfect, fully ordered crystal, which may really be disordered, or stable only at another pressure or temperature. The main method, r²SCAN, relaxed it at 0 K within its space group, and searched its primitive cell for a lower electronic or magnetic state. Its Fermi surface is in r²SCAN, PBEsol, LAK (the meta-GGA of Lebeda, Aschebrock and Kümmel), HSE06 and r²SCAN with spin–orbit coupling, all from that structure and any moments, with no further search. Spin–orbit coupling is left out unless it's named. The interpolated bands were cut into sheets at a row of energies, for a thermal mean at 295 K, and Chambers's formula was summed over the electrons' semiclassical orbits on them, without magnetic breakdown. Except in any section on phonons, the scattering isn't calculated. Every state is assumed to have either the same mean free path λ or the same relaxation time, whose size then cancels from the weak-field Hall coefficient. In r²SCAN, PBEsol, LAK, HSE06 and r²SCAN with spin–orbit coupling the sheets are the program's coarser ones, since the run with the usual ones failed. The Hall tensors for assumed scattering in r²SCAN, PBEsol, LAK, HSE06 and r²SCAN with spin–orbit coupling, at 295 K, and any bands' parts of them, come instead from further runs, in which our own code summed the weak-field limit of Chambers's formula over the sheets' triangles, with no orbits. Those sheets were cut at the usual accuracy, though in r²SCAN, PBEsol, LAK, HSE06 and r²SCAN with spin–orbit coupling without the program's optional refinement.", "definitions": "The Hall tensor R is that of E = (R B) × J, and is negative for electrons. Its mean is a third of its trace. The Hall density is 1/|eR|, from that mean, and counts the carriers only for a single round pocket. ρλ is the resistivity times an equal path, and its mean is that of the mean conductivity. The Hall mobility is the size of the mean R over the mean resistivity, so in an anisotropic metal it mixes directions. It's left out where the anisotropy is extreme, or puts it above the mobility for every choice of axes. The ballistic conductance is per area of the named plane. x lies along a, y in the plane of a and b, and z at right angles to both.", "tests": "Our tests, as shares of a Hall tensor's largest component (or of 0.5e-10 m³/C, if that is more), for assumed scattering: in the main method, finer meshes and sheets moved about 4,000 metals' tensors at 0 K by a median 0.3%, about one in 100 by over 10%, and the worst by 56%. Our own sum over the triangles stands in for the orbits where the usual sheets failed, where ρλ differs over tenfold between directions, or where the tensors at 0 and 295 K lie very far apart. In PBEsol, VASP with BoltzTraP2 repeated 131 cells of up to 8 atoms within a median 2.5% for equal paths and 5% for equal times, though a tenth were over about 20% off, and the worst 73%. The finer settings moved the mean transverse magnetoresistance at 100 T nm by a median 0.3% of itself and up to 20%, where it's over 0.001%. HSE06's k-mesh is twice as coarse as the others', and neither it nor the phonons' meshes were tested.", "lab_check": "Our Hall coefficients missed their lab check, which was fixed beforehand for equal paths. In 15 nonmagnetic compounds at room temperature, two of them silicides and none an aluminide, the main method's differed from the measured ones by a median 59%, with one sign wrong, and 5 of 14 elements' signs were wrong too. For equal times the compounds' differed by 57%, with no sign wrong. With the phonons' own scattering they differed by 39%, with no sign wrong, in the 14 that gave a value. Most of the measurements are of films or were read off figures, and three doubtful ones were left out. Other studies of three of our worst misses, which we looked for only afterwards, differ from those used by up to tenfold and lie nearer to ours, so these figures may overstate our errors up to twofold.", "series": ["Crystals in Cmcm with 4 Ga, 2 Ni and 2 X in the primitive cell: Hall coefficients"], "doubts": ["Some of these results are doubtful; see the notes after them."], "with_the_phonons'_scattering": "Its phonons weren't calculated, so its stability is unchecked too.", "Hall_coefficient_at_295_K_for_assumed_scattering_1e-10_m3_C": {"r²SCAN": {"equal_mean_free_paths": {"field along a": -0.325, "field along b": 2.69, "field along c": -1.03, "mean": 0.445}, "equal_relaxation_times": {"field along a": 0.003, "field along b": 2.78, "field along c": -0.111, "mean": 0.891}}, "PBEsol": {"equal_mean_free_paths": {"field along a": -0.283, "field along b": 2.67, "field along c": -0.793, "mean": 0.53}, "equal_relaxation_times": {"field along a": -0.11, "field along b": 2.82, "field along c": -0.244, "mean": 0.821}}, "LAK": {"equal_mean_free_paths": {"field along a": -0.293, "field along b": 2.73, "field along c": -1.24, "mean": 0.4}, "equal_relaxation_times": {"field along a": 0.017, "field along b": 2.67, "field along c": -0.313, "mean": 0.791}}, "HSE06": {"equal_mean_free_paths": {"field along a": -0.333, "field along b": 2.77, "field along c": -1.06, "mean": 0.461}, "equal_relaxation_times": {"field along a": -0.057, "field along b": 2.88, "field along c": 0.087, "mean": 0.968}}, "r²SCAN with spin–orbit coupling": {"equal_mean_free_paths": {"field along a": -0.304, "field along b": 2.68, "field along c": -1.02, "mean": 0.454}, "equal_relaxation_times": {"field along a": 0.1, "field along b": 2.84, "field along c": -0.102, "mean": 0.946}}}, "its_mean_for_equal_paths": {"sign": "All 5 methods with a value have it positive, though they share that assumption.", "range_across_methods_1e-10_m3_C": 0.13, "as_percent_of_their_mean_size": 28.0}, "from_that_mean": {"r²SCAN": {"sign": "as of holes", "Hall_density_1e22_per_cm3": 14.0, "Hall_density_per_atom": 2.52, "Hall_mobility_for_each_nm_of_path_cm2_V_s": 0.349}, "PBEsol": {"sign": "as of holes", "Hall_density_1e22_per_cm3": 11.8, "Hall_density_per_atom": 2.12, "Hall_mobility_for_each_nm_of_path_cm2_V_s": 0.422}, "LAK": {"sign": "as of holes", "Hall_density_1e22_per_cm3": 15.6, "Hall_density_per_atom": 2.8, "Hall_mobility_for_each_nm_of_path_cm2_V_s": 0.315}, "HSE06": {"sign": "as of holes", "Hall_density_1e22_per_cm3": 13.5, "Hall_density_per_atom": 2.43, "Hall_mobility_for_each_nm_of_path_cm2_V_s": 0.362}, "r²SCAN with spin–orbit coupling": {"sign": "as of holes", "Hall_density_1e22_per_cm3": 13.8, "Hall_density_per_atom": 2.47, "Hall_mobility_for_each_nm_of_path_cm2_V_s": 0.354}}, "by_band_in_r²SCAN_for_equal_paths": {"about": "The bands near the Fermi level, upwards in energy, but for those with next to no part. Two that a screw axis sticks together on a face of the zone count as one.", "bands": [{"percent_of_the_conductivity": 2.6, "part_of_the_mean_Hall_coefficient_1e-10_m3_C": 0.478}, {"percent_of_the_conductivity": 51.3, "part_of_the_mean_Hall_coefficient_1e-10_m3_C": 1.54}, {"percent_of_the_conductivity": 46.1, "part_of_the_mean_Hall_coefficient_1e-10_m3_C": -1.57}]}, "magnetoresistance": {"about": "The rise of the resistivity in a field, in % and to no finer than 0.001, for equal paths. It depends only on the field times the path. A mean is over fields and currents along x, y and z. These values have no lab check.", "transverse_mean": {"r²SCAN": {"100 T nm": 1.9, "1000 T nm": 42.0}, "PBEsol": {"100 T nm": 2.0, "1000 T nm": 43.0}, "LAK": {"100 T nm": 1.9, "1000 T nm": 41.0}, "HSE06": {"100 T nm": 2.0, "1000 T nm": 44.0}, "r²SCAN with spin–orbit coupling": {"100 T nm": 2.5, "1000 T nm": 60.0}}, "longitudinal_mean": {"r²SCAN": {"100 T nm": 0.48, "1000 T nm": 12.0}, "PBEsol": {"100 T nm": 0.52, "1000 T nm": 12.0}, "LAK": {"100 T nm": 0.47, "1000 T nm": 12.0}, "HSE06": {"100 T nm": 0.55, "1000 T nm": 13.0}, "r²SCAN with spin–orbit coupling": {"100 T nm": 0.46, "1000 T nm": 10.0}}, "in_r²SCAN_at_100_T_nm": {"field along x": {"current along x": 0.36, "current along y": 1.5, "current along z": 1.9}, "field along y": {"current along x": 1.1, "current along y": 0.49, "current along z": 5.4}, "field along z": {"current along x": 0.57, "current along y": 0.98, "current along z": 0.6}}}, "Fermi_surface": {"r²SCAN": {"rho_lambda_1e-16_ohm_m2": {"along a": 12.0, "along b": 18.9, "along c": 10.1, "mean": 12.8}, "mean_speed_1e5_m_s": 6.55, "ballistic_conductance_1e15_S_m2": {"(001)": 0.682, "(100)": 0.61, "(010)": 0.416, "(110)": 0.596, "(101)": 0.627, "(011)": 0.635, "(111)": 0.613}}, "PBEsol": {"rho_lambda_1e-16_ohm_m2": {"along a": 11.8, "along b": 17.9, "along c": 10.2, "mean": 12.6}, "mean_speed_1e5_m_s": 6.17, "ballistic_conductance_1e15_S_m2": {"(001)": 0.677, "(100)": 0.618, "(010)": 0.435, "(110)": 0.606, "(101)": 0.637, "(011)": 0.638, "(111)": 0.623}}, "LAK": {"rho_lambda_1e-16_ohm_m2": {"along a": 12.0, "along b": 18.9, "along c": 10.0, "mean": 12.7}, "mean_speed_1e5_m_s": 6.64, "ballistic_conductance_1e15_S_m2": {"(001)": 0.684, "(100)": 0.611, "(010)": 0.416, "(110)": 0.597, "(101)": 0.629, "(011)": 0.638, "(111)": 0.615}}, "HSE06": {"rho_lambda_1e-16_ohm_m2": {"along a": 12.2, "along b": 18.3, "along c": 10.1, "mean": 12.7}, "mean_speed_1e5_m_s": 7.96, "ballistic_conductance_1e15_S_m2": {"(001)": 0.681, "(100)": 0.601, "(010)": 0.427, "(110)": 0.592, "(101)": 0.625, "(011)": 0.638, "(111)": 0.612}}, "r²SCAN with spin–orbit coupling": {"rho_lambda_1e-16_ohm_m2": {"along a": 12.0, "along b": 18.9, "along c": 10.2, "mean": 12.8}, "mean_speed_1e5_m_s": 6.51, "ballistic_conductance_1e15_S_m2": {"(001)": 0.673, "(100)": 0.61, "(010)": 0.416, "(110)": 0.596, "(101)": 0.626, "(011)": 0.629, "(111)": 0.611}}}, "at_0_K": {"Hall_coefficient_1e-10_m3_C": {"r²SCAN": {"equal_mean_free_paths": {"field along a": -0.339, "field along b": 2.73, "field along c": -1.06, "mean": 0.441}, "equal_relaxation_times": {"field along a": 0.002, "field along b": 2.79, "field along c": -0.158, "mean": 0.877}}}, "largest_change_of_a_component_with_finer_meshes_and_sheets_in_r²SCAN": {"equal_mean_free_paths": {"1e-10_m3_C": 0.02, "percent_of_the_largest_component": 0.7}, "equal_relaxation_times": {"1e-10_m3_C": 0.017, "percent_of_the_largest_component": 0.6}}}, "copper_calculated_likewise": {"Hall_coefficient_at_295_K_1e-10_m3_C": {"with_the_phonons'_scattering": {"r²SCAN": -0.399, "PBEsol": -0.389, "RPBE": -0.477}, "equal_mean_free_paths": {"r²SCAN": -0.357, "PBEsol": -0.358, "LAK": -0.35, "HSE06": -0.375}, "equal_relaxation_times": {"r²SCAN": -0.452, "PBEsol": -0.453, "LAK": -0.444, "HSE06": -0.472}}, "transverse_magnetoresistance_at_100_T_nm_percent": {"r²SCAN": 0.027, "PBEsol": 0.027, "LAK": 0.027, "HSE06": 0.028}}, "structure_in_r²SCAN": {"conventional_cell": {"lengths_A": [4.0093, 10.3981, 6.8965], "angles_deg": [90.0, 90.0, 90.0]}, "primitive_vectors_A": [[2.0046, -5.1991, 0.0], [2.0046, 5.1991, 0.0], [0.0, 0.0, 6.8965]], "fractional_sites": [["Ca", 0.9451, 0.0549, 0.25], ["Ca", 0.0549, 0.9451, 0.75], ["Ni", 0.2187, 0.7813, 0.25], ["Ni", 0.7813, 0.2187, 0.75], ["Ga", 0.6657, 0.3343, 0.0574], ["Ga", 0.3343, 0.6657, 0.5574], ["Ga", 0.6657, 0.3343, 0.4426], ["Ga", 0.3343, 0.6657, 0.9426]]}, "notes_on_the_results": {"doubts": ["In HSE06 the program warned of a possible lower state, with a gap or unpaired spins, though true metals can get that warning too. None was searched for.", "In r²SCAN its bands' parts of the mean Hall coefficient for equal paths nearly cancel, so unequal scattering could change even its sign."]}, "run_times": ["r²SCAN relaxation of the crystal, with a search for lower electronic states, in our DFT code (8 atoms): 285 s on 32 vCPUs (Intel Xeon).", "r²SCAN Fermi sheets at 295 K, with their orbits in a magnetic field, in our DFT code, in which at least one calculation stopped for want of memory: 38 s on 16 vCPUs (AMD EPYC 9R45).", "r²SCAN Fermi sheets at 295 K, with their orbits in a magnetic field, in our DFT code (8 atoms): 75 s on 16 vCPUs (Intel Xeon).", "r²SCAN Fermi sheets at 0 K, with their orbits in a magnetic field, in our DFT code, 2 runs (8 atoms): 48 to 113 s each on 16 vCPUs (AMD EPYC 9755, Intel Xeon).", "PBEsol Fermi sheets at 295 K, with their orbits in a magnetic field, in our DFT code, in which at least one calculation stopped for want of memory: 36 s on 16 vCPUs (AMD EPYC 9R45).", "PBEsol Fermi sheets at 295 K, with their orbits in a magnetic field, in our DFT code (8 atoms): 68 s on 16 vCPUs (Intel Xeon).", "LAK Fermi sheets at 295 K, with their orbits in a magnetic field, in our DFT code, in which at least one calculation stopped for want of memory: 121 s on 16 vCPUs (Intel Xeon).", "LAK Fermi sheets at 295 K, with their orbits in a magnetic field, in our DFT code (8 atoms): 100 s on 16 vCPUs (AMD EPYC 9755).", "HSE06 Fermi sheets at 295 K, with their orbits in a magnetic field, in our DFT code, in which at least one calculation stopped for want of memory: 231 s on 16 vCPUs (Intel Xeon).", "HSE06 Fermi sheets at 295 K, with their orbits in a magnetic field, in our DFT code (8 atoms): 152 s on 16 vCPUs (Intel Xeon).", "r²SCAN with spin–orbit coupling Fermi sheets at 295 K, with their orbits in a magnetic field, in our DFT code, in which at least one calculation stopped for want of memory: 337 s on 16 vCPUs (Intel Xeon).", "r²SCAN with spin–orbit coupling Fermi sheets at 295 K, with their orbits in a magnetic field, in our DFT code (8 atoms): 139 s on 16 vCPUs (AMD EPYC).", "r²SCAN Fermi sheets at 295 K, for the sum over their triangles, in our DFT code (8 atoms): 48 s on 16 vCPUs (Intel Xeon).", "PBEsol Fermi sheets at 295 K, for the sum over their triangles, in our DFT code (8 atoms): 25 s on 16 vCPUs (AMD EPYC).", "LAK Fermi sheets at 295 K, for the sum over their triangles, in our DFT code (8 atoms): 92 s on 16 vCPUs (AMD EPYC).", "HSE06 Fermi sheets at 295 K, for the sum over their triangles, in our DFT code (8 atoms): 181 s on 16 vCPUs (Intel Xeon).", "r²SCAN with spin–orbit coupling Fermi sheets at 295 K, for the sum over their triangles, in our DFT code, in which at least one calculation stopped for want of memory: 120 s on 16 vCPUs (AMD EPYC).", "r²SCAN with spin–orbit coupling Fermi sheets at 295 K, for the sum over their triangles, in our DFT code (8 atoms): 76 s on 32 vCPUs (AMD EPYC)."]}